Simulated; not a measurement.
{"formula": "Pb3ZrF10", "space_group": "Cmcm", "property": "lattice thermal conductivity", "of": {"temperature_K": 300}, "method": {"name": "harmonic phonons by finite displacements in r²SCAN", "program": "Our DFT code for the forces and phonopy 4.13 for the interpolation, with our own scripts for the force constants and sums", "known_error": "In our tests of r²SCAN, 11 of 136 crystals with a measured structure had an imaginary mode, and in 7 crystals whose lowest mode was at 20i to 73i cm⁻¹, VASP's lay within 9 cm⁻¹ of it."}, "notes": ["Wavevectors q are in the reciprocal axes of the conventional cell. After ≡ comes the shortest equivalent one.", "The vibrations are calculated without spin–orbit coupling, which can shift them with such heavy atoms.", "The remaining notes are on the crystal's structure and ground state.", "The gap of a halide in r²SCAN is typically 25 to 35% too narrow, by our tests.", "With spin–orbit coupling a gap in r²SCAN is usually too narrow, so it needn't be nearer the real one than the gap without."], "caution": "Some of these results are doubtful; see the notes after them.", "structure": {"cell": {"a": 10.547, "b": 12.744, "c": 6.013}, "sites": [["Pb", "4c", 0, 0.1115, 0.25], ["Pb", "8g", 0.2151, 0.394, 0.25], ["Zr", "4c", 0, 0.6821, 0.25], ["F", "8e", 0.1363, 0, 0], ["F", "8f", 0, 0.3981, 0.0457], ["F", "8g", 0.167, 0.5899, 0.25], ["F", "16h", 0.121, 0.2256, 0.5394]], "relaxed_in": "r²SCAN", "starting_structure": "a measured one from the Crystallography Open Database"}, "values": {"conductivity_W_per_m_K": null}, "ground_state": {"method": "r²SCAN", "program": "our DFT code", "energy_above_hull_meV_per_atom": 0, "magnetic_order": "none"}, "notes_on_the_results": {"notes": ["No conductivity was calculated, since the Boltzmann equation needs every phonon to be real.", "There are imaginary modes at 4 of the 6 wavevectors that were calculated. The lowest calculated mode is 48i cm⁻¹ at the zone-boundary point q = (1, 0, 0) ≡ (0, 1, 0). It has 96% of its kinetic energy on F. F moves furthest. So the crystal would distort at 0 K, unless zero-point motion prevents it. Heat can make such a structure stable, which harmonic phonons can't show."]}, "run_times": {"this_property": ["Our DFT code, r²SCAN single point (28 atoms, 32 k-points): 23 s on 4 vCPUs (AMD EPYC).", "Our DFT code, r²SCAN single point, 108 runs: from 9 s (28 atoms, 32 k-points) to 31 s (56 atoms, 16 k-points) on 16 vCPUs (AMD EPYC), summing to 33 min.", "Our DFT code, r²SCAN DFPT permittivity and Born charges with their ground state (28 atoms, 24 k-points, further k-points of its own for the field's response): 16 s on 16 vCPUs (AMD EPYC).", "phonopy, phonon spectrum and thermal properties from given force constants (28 atoms): 5 s on 4 vCPUs (AMD EPYC).", "phonopy, phonon density of states from given force constants (28 atoms): 2 s on 4 vCPUs (AMD EPYC).", "Together these used 8.9 vCPU-hours."]}}